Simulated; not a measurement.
{"formula": "C5H8LiNO4", "space_group": "P1", "property": "Bader charges", "method": {"name": "r²SCAN+rVV10, with Bader's analysis of the density", "program": "our DFT code", "known_error": "In our tests on over 100 crystals, our DFT code's and VASP's mean charges of an element differed by 0.01 e in the median, and by about 0.3 e at most, in perchlorates, where our DFT code's match a calculation with all the electrons."}, "notes": ["Sites are numbered by element in the order of the structure's list, and are given only where an element's atoms differ by 0.05 e or more.", "A Bader charge is not an oxidation state: in a salt it's usually smaller, and in an alloy it also counts how the atoms share the space.", "Our own script averages the atoms' charges, and gives any maximum of the density on a bond between two like atoms of a non-metal or metalloid to those atoms.", "The remaining notes are on the crystal's structure and ground state.", "The gap in r²SCAN+rVV10 is typically 20 to 30% too narrow, by our tests."], "values": {"mean_charges_e": {"Li": 0.91, "C": 0.76, "O": -1.32, "N": -1.18, "H": 0.22}, "charges_of_unlike_sites_e": {"C1": 1.77, "C2": 1.77, "C3": -0.02, "C4": 1.73, "C5": 0.3, "C6": 0.03, "C7": -0.03, "C8": 1.73, "C9": 0.29, "C10": 0.01, "H1": 0.03, "H2": 0.03, "H3": 0.05, "H4": 0.52, "H5": 0.49, "H6": 0.06, "H7": 0.03, "H8": 0.07, "H9": 0.04, "H10": 0.51, "H11": 0.52, "H12": 0.05, "H13": 0.07, "H14": 0.52, "H15": 0.5, "H16": 0.06}, "mean_basin_volumes_Å3": {"Li": 3.0, "C": 6.5, "O": 16.8, "N": 12.5, "H": 4.6}}, "structure": {"cell": {"a": 5.277, "b": 7.796, "c": 7.805, "alpha": 90.2, "beta": 106.76, "gamma": 95.83}, "sites": [["Li", "1a", 0.0015, 0.0018, -0.0043], ["Li", "1a", 0.2017, 0.5228, 0.4425], ["C", "1a", 0.1138, 0.8773, 0.3643], ["C", "1a", 0.181, 0.3556, 0.0857], ["C", "1a", 0.3327, 0.6692, 0.9114], ["C", "1a", 0.4161, 0.8572, 0.8875], ["C", "1a", 0.4639, 0.394, 0.0715], ["C", "1a", 0.5355, 0.587, 0.0595], ["C", "1a", 0.6825, 0.187, 0.5189], ["C", "1a", 0.7002, 0.3813, 0.5472], ["C", "1a", 0.8687, 0.9321, 0.4096], ["C", "1a", 0.9149, 0.1232, 0.4674], ["O", "1a", 0.0219, 0.2504, 0.971], ["O", "1a", 0.1254, 0.4325, 0.2078], ["O", "1a", 0.1667, 0.9427, 0.2313], ["O", "1a", 0.2351, 0.9592, 0.8536], ["O", "1a", 0.2493, 0.7747, 0.4682], ["O", "1a", 0.515, 0.44, 0.5948], ["O", "1a", 0.6535, 0.9041, 0.8979], ["O", "1a", 0.8899, 0.4762, 0.5181], ["N", "1a", 0.5006, 0.2954, 0.9189], ["N", "1a", 0.8088, 0.8225, 0.5521], ["H", "1a", 0.097, 0.1458, 0.5792], ["H", "1a", 0.1384, 0.6584, 0.9365], ["H", "1a", 0.3057, 0.6045, 0.7816], ["H", "1a", 0.3886, 0.1749, 0.8965], ["H", "1a", 0.4538, 0.3588, 0.7994], ["H", "1a", 0.495, 0.1498, 0.4143], ["H", "1a", 0.545, 0.646, 0.1887], ["H", "1a", 0.6015, 0.3501, 0.1925], ["H", "1a", 0.657, 0.1276, 0.6408], ["H", "1a", 0.6105, 0.8208, 0.5472], ["H", "1a", 0.7019, 0.2755, 0.9452], ["H", "1a", 0.734, 0.6094, 0.0418], ["H", "1a", 0.6957, 0.9113, 0.2912], ["H", "1a", 0.8421, 0.694, 0.5361], ["H", "1a", 0.9329, 0.8665, 0.676], ["H", "1a", 0.9511, 0.1958, 0.3558]], "relaxed_in": "r²SCAN+rVV10", "starting_structure": "a measured one from the Crystallography Open Database"}, "ground_state": {"method": "r²SCAN+rVV10", "program": "our DFT code", "energy_above_hull_meV_per_atom": 85, "magnetic_order": "none"}, "run_times": {"this_property": ["Our DFT code, r²SCAN+rVV10 single point with Bader charges (38 atoms, 144 k-points): 27 s on 16 vCPUs (AMD EPYC)."]}}